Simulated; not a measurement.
{"defect": "a vacancy of O", "passivant": "2 H", "place": "0.1 Å into the amorphous Hf₀.₅Zr₀.₅O₂ from interface 2, the first interface of SiO₂ with Hf₀.₅Zr₀.₅O₂", "stack": "Hf₀.₅Zr₀.₅O₂/SiO₂ on Si(001)", "series": ["the passivants of one O vacancy (at O249, a vacancy of O) in a stack of Hf₀.₅Zr₀.₅O₂/SiO₂ on Si(001), by the passivant"], "model": "The clean cell has 289 atoms and is 10.9 × 10.9 Å in the plane. It repeats 16 Å of Si, 6 Å of amorphous SiO₂, 10 Å of amorphous Hf₀.₅Zr₀.₅O₂ and 6 Å of amorphous SiO₂, with no vacuum. The cell is a periodic stack of 16 Å of Si(001), at its own r²SCAN lattice in the plane, and 10 Å of amorphous Hf₀.₅Zr₀.₅O₂, of about 7.5 g/cm³, with 6 Å of amorphous SiO₂ between them on each side. The channel's two faces have 24 Si–O and 4 Si–H bonds, and 2 Si–Si between their own atoms. The film has just enough oxygen to close every shell. The learned potentials NEP89 and PET-MAD melted the film and cooled it over about 160 ps, with restraints that kept the faces' chosen bonds, the layers and a small dipole, and kept it from crystallising. It was chosen from several such quenches for a clean gap and a weak field in the channel, in r²SCAN, as HfO₂/SiO₂ on Si(001), whose elements were then changed. r²SCAN made and undid 12 defects in it, to let it settle, and relaxed its atoms and its period. A real interface has many local structures, and this is only one model.", "method": "Plane-wave PAW DFT in our DFT code, with waves that fade out about a cutoff of 510 eV and end at 561, the one k-point (¼, ¼, ¼) and 0.01 eV of Gaussian smearing. The meta-GGA r²SCAN and the screened hybrid HSE06 each relaxed all the atoms, at a fixed lattice. The learned potential PET-MAD, which knows no charge, relaxed 42 starts of the bare defect and 124 with the passivant, and proposed their forms. Rough neutral single points, and then the relaxed states' orbitals, suggested which charges could be stable with the Fermi level between about -1.6 and 2.7 eV on HSE06's scale below. No charge past ±4 was tried, nor past ±2 in a cell that differs from the clean one only by an O atom or an added H. r²SCAN relaxed the likeliest forms, and any that were built by rule, with the charge +2, +1, 0, −1 or −2 when bare and +4, +2, +1 or 0 with the passivant. In each charge that the bare defect or the passivated one held, it also relaxed any new form among the lowest two that another learned potential found from those forms and 32 or more distortions. For the bare and the passivated defect that search had two rounds, whose starts and forms are counted together, repeats included. The second had more and other distortions, and handed up to twice as many forms to r²SCAN. HSE06 relaxed the lowest of them, and further starts. Each charge's lowest state was then solved again with a free spin and a search for lower electronic states. A charge counts only if it stays at the defect, and its periodic images are removed by this study's own solution of Komsa and Pasquarello's model for layered dielectrics. The single points are only of the charges that HSE06 holds. So small a cell can't show a shallow level. A layer's band edges are calculated apart, in the same functional on a k-mesh, and lined up by the potential at its inner atoms. They are the bulk material's, and lack a thin layer's confinement, though a monolayer's are those of the lone sheet. A crystal's have r²SCAN's shift from spin–orbit coupling, which nothing else has, and a glass's lie in the tails of its bands. No energy has vibrations or temperature.", "known_errors": "Against 10 measured activation energies of H₂'s reaction with dangling bonds and of the H's loss, with zero-point terms, HSE06 was 0.35 eV off on average (16% of their size). That missed our marks, but beat predicting no change between like cases. The others' mean misses were: HISS 0.36 eV (17%), r²SCAN 0.39 eV (18%). At the Si and Ge of a channel, its barriers counted from H₂ in the gas were on average 0.33 eV too low (21%), and its energies to free an H atom 0.48 eV too high (18%). Some of the measured barriers count from H₂ dissolved in the oxide, which could move that first error by 0.1 eV (6%) either way. Those are all in Si, SiGe, SiC or SiO₂, and no other material's, passivant's or step's energy was checked. r²SCAN's anharmonic X–H stretches were on average 2.6% from 12 measured ones, some of them on free surfaces. That failed our check, as it did no better between like cases than predicting no change. Against 10 measured levels of dangling bonds at Si and SiC under SiO₂, HSE06 was 0.58 eV off on average (28% of the gap). That failed our check, as it did no better between like cases than predicting no change. On Si its +1/0 levels were on average 0.31 eV too low (28%), and its 0/−1 levels 0.13 eV too high (12%). On SiC those of a C adatom over a second-layer C, which may not be the measured centre, were 2.01 eV too high (62%). Against 46 measured levels of main-group defects in bulk crystals, placed in the middle of such stacks' channels, HSE06 gave a value for 43, and was 0.13 eV off on average (7% of the gap). That missed our marks, but beat predicting no change between like cases. Against 24 measured levels of transition metals placed likewise, HSE06 was 0.18 eV off on average (13% of the gap). That passed our check. Against 9 measured levels in insulators, which are less surely assigned, HSE06 gave a value for 7, and was 0.54 eV off on average (8% of the insulator's calculated gap), mostly too low. That missed our marks, but beat predicting no change between like cases. Against 36 measured valence offsets at insulators, HSE06 was 0.73 eV off on average (36% of their size), mostly too low. That missed our marks, but beat predicting no change between like cases. HSE06's isotropic hyperfine couplings were a median of 22% from 9 measured ones. That missed our marks, but beat predicting no change between like cases. This stack's HSE06 barrier for holes from Si into amorphous SiO₂, as a mean over its interfaces, is 0.60 eV (13%) under the median of 4 laboratories' measurements. This stack's HSE06 barrier for electrons from the valence edge of Si into amorphous SiO₂, as a mean over its interfaces, is 0.63 eV (15%) under the median of 2 laboratories' measurements. A 4×4 k-mesh moved r²SCAN's formation energies of seven defects by up to 0.03 eV (about 1%) in a stack on Si that is 12 Å wide, and a Si vacancy's by 0.18 eV (about 5%) in one of 11 Å. The search for forms had one round unless the method says two, and it can miss a lower one, above all in a glass. After one round, a harder search put some charge over 0.1 eV lower in r²SCAN in 18 of 70 random defects, by 0.55 eV on average (19% of those formation energies) and up to 1.3. After two, a third round did so in 8 of 50 others, by 0.47 eV on average (23% of those formation energies) and up to 1.0. A state with fewer than two unpaired electrons had our DFT code's light search for lower electronic states, and its standard one lowered none of 180 such states. In 139 defects, VASP's r²SCAN levels on the same structures differed by 0.02 eV on average (0.8% of the first layer's HSE06 gap). In 73 cases drawn at random, a wider search from another seed found a passivated form over 0.1 eV lower in r²SCAN for 21, by up to 3.44 eV (74% of its binding energy). In 69 cases, VASP's r²SCAN binding energy on the same structures differed by 0.03 eV on average (0.5%).", "notes": ["The lone interstitial: In HSE06's charge +1 it brings the new bond O142–H290. In HSE06's charge −1 it brings the new bonds Zr174–H290, Hf204–H290 and Zr283–H290.", "At a level outside the gap of Si, one of the two charges would in time give its carrier to those bands. It stays at the defect here, since this thin cell's gap is wider or its own atoms hold it.", "Bare: In HSE06's charge +2 a neighbouring O has moved into the vacant site and left its own, which makes another defect. So a level between such a charge and another joins two different defects.", "Bare: In HSE06's charge +2 the stack has rebonded well beyond the defect, and an atom over 5 Å away has moved by over 1 Å. Its energy and levels include that rearrangement.", "Bare: No vacancy was annealed. An ionic glass can close up around an ionised one, so charge +2 may reach lower forms, which would raise its levels. In two bulk cells of amorphous IGZO, anneals gained 0.5 to 0.9 eV, though much of that may have been the glass's own ageing.", "Bare: The defect may have further levels in its own layer's wider gap, since a charge whose orbital lies in the bands of Si can't be kept on it here.", "Bare: A level within about 1 eV of an edge of amorphous Hf₀.₅Zr₀.₅O₂ may be that of a carrier which the glass traps by itself, beside the defect.", "With the passivant: In HSE06 these atoms have left their sites in the clean stack, by up to 1.6 Å: in charge +1, Si269; in charge 0, O158, O264 and Si269. The energies and levels of such a charge include that rearrangement.", "With the passivant: The defect may have further levels in its own layer's wider gap, since a charge whose orbital lies in the bands of Si can't be kept on it here.", "With the passivant: In charge +1 it lies 1.4 Å into the amorphous Hf₀.₅Zr₀.₅O₂ from interface 2, the first interface of SiO₂ with Hf₀.₅Zr₀.₅O₂.", "Bare: In a separate study of the same states, a cell of twice the area moved HSE06's level 0/−1 by +0.15 eV (14% of the gap). So the levels aren't converged to better than that."], "conventions": "Edges, levels and orbitals count from each functional's own valence edge of Si, where that layer comes nearest to the bare defect, though a lone interstitial inside that layer counts from the edge at its own place. A built-in field makes that edge vary with depth, which moves any energy that changes the charge. A binding energy is what it takes to remove the passivant, and a reaction energy is negative where passivation gives energy off. An energy at an edge or at mid-gap has the Fermi level there in Si, and each defect in its lowest held charge. Atoms keep their numbers in the clean stack, added ones follow those, and z runs across the layers. Each near atom is at its periodic image nearest the defect, so a bond may cross the cell's edge. An IAO charge is an atom's charge in our DFT code's intrinsic atomic orbitals.", "band_edges_eV": {"HSE06": {"Si": {"valence": 0.0, "conduction": 1.13}, "amorphous SiO₂": {"valence": -3.47, "conduction": 4.0}, "amorphous Hf₀.₅Zr₀.₅O₂": {"valence": -3.1, "conduction": 2.2}}, "HISS": {"Si": {"valence": 0.0, "conduction": 1.41}, "amorphous SiO₂": {"valence": -3.99, "conduction": 4.55}, "amorphous Hf₀.₅Zr₀.₅O₂": {"valence": -3.54, "conduction": 2.57}}, "TASK": {"Si": {"valence": 0.0, "conduction": 1.0}, "amorphous SiO₂": {"valence": -3.22, "conduction": 5.27}, "amorphous Hf₀.₅Zr₀.₅O₂": {"valence": -2.84, "conduction": 2.16}}, "r²SCAN": {"Si": {"valence": 0.0, "conduction": 0.76}, "amorphous SiO₂": {"valence": -2.88, "conduction": 3.48}, "amorphous Hf₀.₅Zr₀.₅O₂": {"valence": -2.63, "conduction": 1.59}}, "G₀W₀ from HSE06, in the bulk crystal, on HSE06's scale, with no like correction to the defect's levels": {"known_error": "G₀W₀'s edges aren't shown to be better than the hybrids'. It has no vertex terms or vibrations, its gap of Si is 1.41 eV, or 26% over the 1.12 measured at room temperature, and a start from r²SCAN made seven crystals' gaps 6 to 15% narrower.", "Si": {"valence": -0.55}}}, "binding_energy_eV": {"against 2 free H atoms": {"with both in charge 0": {"HSE06": 5.61, "HISS": 5.83, "r²SCAN": 5.61}, "at the conduction edge": {"HSE06": 5.61, "HISS": 5.83, "r²SCAN": 5.61}}, "against 2 separate atoms of interstitial H, as found at one place 4.8 Å into the amorphous Hf₀.₅Zr₀.₅O₂": {"at the valence edge, where HSE06 gives that the charge +1": {"HSE06": 0.4}, "at the conduction edge, where HSE06 gives that the charge −1": {"HSE06": 0.37, "r²SCAN": 0.37}}}, "effect on the gap of Si": {"bare, it has a deep level in the gap; with the passivant, it has a deep level in the gap": ["HSE06", "HISS"], "bare, it has a deep level in the gap; with the passivant, it is neutral across the gap": ["TASK", "r²SCAN"]}, "lowest_held_charges_as_the_Fermi_level_rises_through_that_gap": {"bare": {"HSE06": ["+2", "0"], "HISS": ["+2", "0"], "TASK": ["+2", "0"], "r²SCAN": ["+2", "0"]}, "passivated": {"HSE06": ["+2", "0"], "HISS": ["+2", "0"], "TASK": ["0"], "r²SCAN": ["0"]}}, "charge_transition_levels_eV": {"passivated": {"+2/+1, which are never the lowest together in HSE06": {"HSE06": 1.84, "HISS": 2.19, "TASK": 0.95, "r²SCAN": 1.56}, "+2/0": {"HSE06": 0.23, "HISS": 0.4, "TASK": -0.46, "r²SCAN": -0.01}, "+1/0, which are never the lowest together in HSE06": {"HSE06": -1.38, "HISS": -1.39, "TASK": -1.87, "r²SCAN": -1.57}}}, "agreement_of_the_functionals": {"spread_of_the_binding_energy_at_mid-gap": "0.36 eV, or 7% of HSE06's binding energy", "all_give_the_reaction_with_the_elements_one_sign": true}, "bare_at_mid-gap_in_HSE06": [{"charge": "+2", "net_spin_moment_mu_B": 0, "atoms": [{"atom": "Si269", "bonds_angstrom": {"O163": 1.557, "O242": 1.599, "O252": 1.646, "O262": 1.742}, "bond_angles_degrees": [101.8, 102.5, 107.6, 107.7, 116.3, 119.3], "iao_charge": 1.77, "iao_charge_in_the_clean_stack": 1.76}, {"atom": "Zr230", "bonds_angstrom": {"O265": 2.001, "O130": 2.041, "O158": 2.054, "O277": 2.057, "O139": 2.177, "O252": 2.271}, "iao_charge": 1.62, "iao_charge_in_the_clean_stack": 1.57}, {"atom": "Zr260", "bonds_angstrom": {"O221": 1.89, "O190": 2.002, "O158": 2.059, "O259": 2.103, "O183": 2.145}, "iao_charge": 1.68, "iao_charge_in_the_clean_stack": 1.68}, {"atom": "Hf123", "bonds_angstrom": {"O265": 2.028, "O261": 2.029, "O142": 2.055, "O270": 2.173, "O247": 2.249, "O218": 2.318}, "iao_charge": 1.59, "iao_charge_in_the_clean_stack": 1.6}, {"atom": "O193", "bonds_angstrom": {"Zr174": 1.928, "Hf204": 2.043}, "bond_angles_degrees": [136.7], "iao_charge": -0.76, "iao_charge_in_the_clean_stack": -0.79}, {"atom": "Zr144", "bonds_angstrom": {"O229": 1.961, "O195": 2.081, "O130": 2.101, "O218": 2.135, "O196": 2.135, "O263": 2.428}, "iao_charge": 1.62, "iao_charge_in_the_clean_stack": 1.62}, {"atom": "O158", "bonds_angstrom": {"Zr230": 2.054, "Zr245": 2.055, "Zr260": 2.059}, "bond_angles_degrees": [103.9, 109.8, 133.4], "iao_charge": -0.76, "iao_charge_in_the_clean_stack": -0.83}, {"atom": "Hf150", "bonds_angstrom": {"O247": 1.958, "O248": 2.013, "O246": 2.015, "O261": 2.077, "O178": 2.163}, "iao_charge": 1.61, "iao_charge_in_the_clean_stack": 1.61}], "distances_across_the_defect_angstrom": {"Si269–Zr230": 3.35, "Zr230–Zr260": 3.78}, "new_bonds_angstrom": {"Zr144–O218": 2.13, "O183–Hf253": 2.74, "Hf239–O286": 2.52, "O262–Si269": 1.74}, "broken_bonds_angstrom": {"Hf123–O193": 3.61, "Zr144–O158": 3.78, "Hf150–O218": 3.62, "O173–Zr208": 2.9}, "largest_move_of_a_host_atom_angstrom": {"within 5 Å": 1.83, "beyond": 1.03}, "included_correction_for_periodic_images_eV": -0.25}], "passivated_in_HSE06": [{"charge": "+2", "net_spin_moment_mu_B": 0, "atoms": [{"atom": "H290", "bonds_angstrom": {"Zr230": 2.05, "Zr260": 2.279, "Zr245": 2.296}, "bond_angles_degrees": [93.4, 95.1, 100.4], "iao_charge": -0.32}, {"atom": "H291", "bonds_angstrom": {"O264": 0.963}, "iao_charge": 0.44}, {"atom": "Si269", "bonds_angstrom": {"O163": 1.57, "O242": 1.597, "O252": 1.64, "O262": 1.743}, "bond_angles_degrees": [103.2, 104.3, 109.6, 109.8, 113.2, 115.6], "iao_charge": 1.77, "iao_charge_in_the_clean_stack": 1.76}, {"atom": "Zr230", "bonds_angstrom": {"O130": 2.017, "O265": 2.026, "H290": 2.05, "O277": 2.233, "O139": 2.238, "O158": 2.35, "O190": 2.354, "O252": 2.455}, "iao_charge": 1.53, "iao_charge_in_the_clean_stack": 1.57}, {"atom": "Zr260", "bonds_angstrom": {"O221": 1.925, "O259": 1.995, "O183": 2.028, "O190": 2.087, "H290": 2.279, "O158": 2.283}, "iao_charge": 1.64, "iao_charge_in_the_clean_stack": 1.68}, {"atom": "Hf253", "bonds_angstrom": {"O197": 1.997, "O195": 2.037, "O179": 2.04, "O231": 2.098, "O121": 2.183, "O244": 2.379}, "iao_charge": 1.57, "iao_charge_in_the_clean_stack": 1.56}, {"atom": "O259", "bonds_angstrom": {"Si189": 1.594, "Zr260": 1.995}, "bond_angles_degrees": [161.9], "iao_charge": -0.85}], "distances_across_the_defect_angstrom": {"Zr230–Zr260": 3.33, "Si269–Zr230": 3.65, "Si269–Zr260": 4.78}, "new_bonds_angstrom": {"O190–Zr230": 2.35, "Zr230–H290": 2.05, "O244–Hf253": 2.38, "Zr245–H290": 2.3, "Zr260–H290": 2.28, "O261–Hf268": 2.32, "O262–Si269": 1.74, "O264–H291": 0.96}, "broken_bonds_angstrom": {"Hf253–O259": 3.35}, "largest_move_of_a_host_atom_angstrom": {"beyond": 0.58}, "included_correction_for_periodic_images_eV": -0.29}, {"charge": "+1", "net_spin_moment_mu_B": 1, "atoms": [{"atom": "H290", "bonds_angstrom": {"O179": 1.028}, "iao_charge": 0.35}, {"atom": "H291", "bonds_angstrom": {"Zr260": 2.112, "Zr245": 2.133, "Zr230": 2.152}, "bond_angles_degrees": [105.2, 105.4, 145.1], "iao_charge": -0.31}, {"atom": "Si269", "bonds_angstrom": {"O163": 1.614, "O242": 1.617, "O264": 1.677}, "bond_angles_degrees": [98.8, 116.0, 116.4], "iao_charge": 1.39, "iao_charge_in_the_clean_stack": 1.76}, {"atom": "Zr230", "bonds_angstrom": {"O265": 1.982, "O252": 2.073, "O277": 2.075, "O139": 2.145, "H291": 2.152, "O130": 2.206}, "iao_charge": 1.61, "iao_charge_in_the_clean_stack": 1.57}, {"atom": "Zr260", "bonds_angstrom": {"O221": 1.92, "O190": 2.023, "O183": 2.046, "H291": 2.112, "O259": 2.133, "O158": 2.818}, "iao_charge": 1.56, "iao_charge_in_the_clean_stack": 1.68}, {"atom": "O158", "bonds_angstrom": {"Zr144": 1.981, "Zr245": 2.078, "Zr260": 2.818}, "bond_angles_degrees": [85.8, 117.7, 138.0], "iao_charge": -0.8, "iao_charge_in_the_clean_stack": -0.83}, {"atom": "Zr168", "bonds_angstrom": {"O247": 2.026, "O142": 2.044, "O165": 2.084, "O229": 2.122, "O146": 2.18, "O288": 2.194}, "iao_charge": 1.6, "iao_charge_in_the_clean_stack": 1.61}, {"atom": "O196", "bonds_angstrom": {"Hf255": 2.062, "Zr274": 2.089, "Zr144": 2.119}, "bond_angles_degrees": [103.6, 104.4, 140.8], "iao_charge": -0.79, "iao_charge_in_the_clean_stack": -0.8}], "distances_across_the_defect_angstrom": {"Si269–Zr260": 3.2, "Si269–Zr230": 3.92, "Zr230–Zr260": 4.07}, "new_bonds_angstrom": {"O179–H290": 1.03, "Hf182–O252": 2.28, "O200–Zr216": 2.52, "Zr230–H291": 2.15, "Hf239–O286": 2.34, "Zr245–H291": 2.13, "Zr260–H291": 2.11, "O264–Si269": 1.68}, "broken_bonds_angstrom": {"O158–Zr230": 3.8, "Zr168–O196": 2.87, "O173–Zr208": 3.36, "Hf176–O200": 3.12, "O200–Hf255": 3.66, "O252–Si269": 4.17}, "largest_move_of_a_host_atom_angstrom": {"within 5 Å": 1.36, "beyond": 0.99}, "hirshfeld_spins": {"Si269": 0.46, "Zr260": 0.14, "O221": 0.08, "O163": 0.07}, "hyperfine_couplings_MHz": [{"atom": "Si269", "isotope": "Si-29", "isotropic": -783.4, "principal_values": [-877.2, -737.1, -735.8]}, {"atom": "O242", "isotope": "O-17", "isotropic": -51.9, "principal_values": [-74.8, -41.0, -40.0]}, {"atom": "O163", "isotope": "O-17", "isotropic": -38.1, "principal_values": [-63.3, -26.0, -25.1]}, {"atom": "O221", "isotope": "O-17", "isotropic": -31.5, "principal_values": [-55.8, -19.4, -19.2]}], "localised_orbitals": [{"eV": -1.32, "spin": "up", "filling": 1.0, "share_on_the_near_atoms": 0.69, "largest_shares": {"Si269": 0.36, "O221": 0.1, "O163": 0.07, "O242": 0.07}}, {"eV": 1.32, "spin": "down", "filling": 0.0, "share_on_the_near_atoms": 0.76, "largest_shares": {"Si269": 0.35, "Zr260": 0.13, "O221": 0.08, "H291": 0.07}}], "included_correction_for_periodic_images_eV": -0.13}, {"charge": "0", "net_spin_moment_mu_B": 0, "atoms": [{"atom": "H290", "bonds_angstrom": {"Zr144": 1.942, "Zr245": 2.046}, "bond_angles_degrees": [145.4], "iao_charge": -0.34}, {"atom": "H291", "bonds_angstrom": {"Si269": 1.451, "Zr260": 2.121}, "bond_angles_degrees": [157.7], "iao_charge": -0.24}, {"atom": "Si269", "bonds_angstrom": {"H291": 1.451, "O163": 1.591, "O242": 1.622, "O264": 1.627}, "bond_angles_degrees": [104.4, 106.7, 106.7, 107.3, 114.9, 116.0], "iao_charge": 1.61, "iao_charge_in_the_clean_stack": 1.76}, {"atom": "Zr230", "bonds_angstrom": {"O265": 1.984, "O158": 2.036, "O252": 2.107, "O139": 2.171, "O277": 2.177, "O130": 2.232}, "iao_charge": 1.64, "iao_charge_in_the_clean_stack": 1.57}, {"atom": "Zr260", "bonds_angstrom": {"O221": 1.937, "O190": 2.028, "O183": 2.068, "O259": 2.121, "H291": 2.121, "O158": 2.131}, "iao_charge": 1.67, "iao_charge_in_the_clean_stack": 1.68}, {"atom": "Zr144", "bonds_angstrom": {"H290": 1.942, "O229": 1.981, "O196": 2.109, "O130": 2.131, "O195": 2.151, "O263": 2.186}, "iao_charge": 1.56, "iao_charge_in_the_clean_stack": 1.62}, {"atom": "O158", "bonds_angstrom": {"Zr230": 2.036, "Zr245": 2.107, "Zr260": 2.131}, "bond_angles_degrees": [104.9, 106.2, 142.6], "iao_charge_in_the_clean_stack": -0.83}, {"atom": "Zr168", "bonds_angstrom": {"O247": 2.024, "O142": 2.037, "O165": 2.094, "O229": 2.139, "O146": 2.183, "O288": 2.185}, "iao_charge": 1.6, "iao_charge_in_the_clean_stack": 1.61}], "distances_across_the_defect_angstrom": {"Si269–Zr260": 3.51, "Zr230–Zr260": 3.95, "Si269–Zr230": 4.32}, "new_bonds_angstrom": {"O124–Hf150": 2.74, "Zr144–H290": 1.94, "Hf182–O252": 2.34, "O200–Zr216": 2.45, "Hf239–O286": 2.42, "Zr245–H290": 2.05, "Zr260–H291": 2.12, "O264–Si269": 1.63, "Si269–H291": 1.45}, "broken_bonds_angstrom": {"Zr144–O158": 3.86, "Zr168–O196": 2.83, "O173–Zr208": 3.36, "Hf176–O200": 3.33, "O200–Hf255": 3.9, "Zr216–O264": 3.28, "Hf239–O273": 2.91, "O252–Si269": 4.37}, "largest_move_of_a_host_atom_angstrom": {"within 5 Å": 1.66, "beyond": 0.55}, "localised_orbitals": [{"eV": -2.74, "spin": "both", "filling": 1.0, "share_on_the_near_atoms": 0.73, "largest_shares": {"H290": 0.28, "O218": 0.14, "O179": 0.07, "O261": 0.06}}], "included_correction_for_periodic_images_eV": 0.0, "near_atoms_angstrom": {"O158": [-0.67, 0.32], "Zr260": [-0.03, -1.2, -0.91], "O183": [1.38, -1.07, 0.6], "H291": [0.95, 0.58, -1.52], "Zr245": [0.45, 0.28, 2.1], "H290": [-0.63, -1.46, 2.06], "O190": [-1.86, -0.97, -1.74], "Zr230": [-2.3, 1.53, 0.82], "O163": [0.66, 2.78, -0.5], "Si269": [1.1, 1.99, -1.81], "O221": [1.1, -1.3, -2.48], "O265": [-1.19, 1.81, 2.44], "O130": [-2.91, -0.5, 1.52], "O259": [0.21, -3.3, -0.72], "O139": [-3.04, 1.34, -1.21], "O242": [0.2, 2.3, -3.13], "O264": [2.71, 2.2, -1.98], "O218": [0.0, 0.31, 4.1], "Zr144": [-2.32, -2.3, 2.51], "O179": [1.37, -2.82, 2.71], "O252": [-2.49, 3.52, 0.16], "O195": [-1.38, -3.88, 1.4], "Hf253": [0.67, -4.13, 1.3], "O277": [-4.37, 1.78, 1.45], "O142": [-3.14, 0.5, 4.03], "O229": [-1.9, -2.09, 4.43], "O196": [-4.28, -1.9, 3.19], "O263": [-3.15, -4.26, 2.98], "O247": [-1.65, 0.35, 6.17], "Zr168": [-3.19, -0.82, 5.57], "O146": [-2.43, -2.32, 6.96], "O288": [0.63, 6.42], "O165": [-4.81, -2.09, 5.96]}}], "hydrogen's_vibrations_in_r²SCAN": {"charge": "0", "harmonic_modes_of_its_H_with_all_other_atoms_held_per_cm": [619, 745, 870, 903, 1712, 2463], "their_zero_point_energy_eV": {"H": 0.453, "D": 0.321}}, "higher_forms_with_the_passivant": {"charge +2": {"r²SCAN": [{"eV_higher": 0.47, "net_spin_moment_mu_B": 0, "new_bonds_angstrom": {"O163–H291": 0.99, "O190–Zr230": 2.38, "Zr230–H290": 2.05, "O244–Hf253": 2.39, "Zr245–H290": 2.35, "Zr260–H290": 2.31, "O261–Hf268": 2.38, "O262–Si269": 1.71}, "broken_bonds_angstrom": {"Hf253–O259": 3.31}}, {"net_spin_moment_mu_B": 0, "new_bonds_angstrom": {"O190–Zr230": 2.45, "O221–H291": 0.97, "Zr230–H290": 2.07, "O244–Hf253": 2.42, "Zr245–H290": 2.35, "Zr260–H290": 2.26, "O261–Hf268": 2.41, "O262–Si269": 1.74}, "broken_bonds_angstrom": {"Hf253–O259": 3.4}}, {"eV_higher": 0.88, "net_spin_moment_mu_B": 0, "new_bonds_angstrom": {"O125–Zr230": 2.27, "O130–H291": 0.99, "O163–Zr230": 2.75, "O163–H290": 0.98, "O165–Zr274": 2.55, "Hf182–O252": 2.15, "O200–Zr216": 2.35, "Zr260–Si269": 2.88, "O264–Si269": 1.78}, "broken_bonds_angstrom": {"O130–Zr144": 3.31, "O158–Zr230": 3.9, "Zr168–O196": 3.11, "O173–Zr208": 3.29, "Hf176–O200": 2.91, "O200–Hf255": 3.71, "Hf239–O273": 2.94, "O252–Si269": 4.05}}, {"eV_higher": 0.98, "net_spin_moment_mu_B": 0, "new_bonds_angstrom": {"O190–Zr230": 2.39, "O244–Hf253": 2.39, "Zr260–H291": 2.41, "O261–Hf268": 2.35, "O262–Si269": 1.73, "H290–H291": 0.77}, "broken_bonds_angstrom": {"Hf253–O259": 3.46}}, {"eV_higher": 1.12, "net_spin_moment_mu_B": 0, "new_bonds_angstrom": {"O130–H290": 0.99, "O163–Zr230": 2.25, "O165–Zr274": 2.58, "Hf182–O252": 2.18, "O183–H291": 0.98, "Zr260–Si269": 2.93, "O264–Si269": 1.83}, "broken_bonds_angstrom": {"O130–Zr144": 3.19, "O158–Zr230": 3.64, "Zr168–O196": 3.04, "O173–Zr208": 3.03, "O200–Hf255": 3.21, "O252–Si269": 4.06}}, {"eV_higher": 1.61, "net_spin_moment_mu_B": 0, "new_bonds_angstrom": {"O163–Zr230": 2.74, "O163–H291": 0.98, "Hf182–O252": 2.3, "O200–Zr216": 2.72, "O221–H290": 0.97, "Zr260–Si269": 2.95, "O264–Si269": 1.77}, "broken_bonds_angstrom": {"O158–Zr230": 3.44, "O173–Zr208": 3.11, "O200–Hf255": 3.34, "O252–Si269": 4.13}}, {"eV_higher": 2.06, "net_spin_moment_mu_B": 0, "new_bonds_angstrom": {"O163–Zr230": 2.38, "Hf182–O252": 2.3, "O190–H290": 0.98, "O221–H291": 0.97, "Zr260–Si269": 2.86, "O264–Si269": 1.82}, "broken_bonds_angstrom": {"O158–Zr230": 3.38, "O173–Zr208": 2.88, "O200–Hf255": 3.07, "O252–Si269": 4.15}}, {"eV_higher": 2.22, "net_spin_moment_mu_B": 0, "new_bonds_angstrom": {"Zr230–H291": 2.26, "O252–H290": 0.99, "Si269–H291": 1.51}}]}, "charge +1": {"r²SCAN": [{"eV_higher": 0.32, "net_spin_moment_mu_B": 1, "new_bonds_angstrom": {"O163–Zr230": 2.65, "O163–H291": 0.98, "Hf182–O252": 2.31, "O221–H290": 0.97, "Zr260–Si269": 2.83, "O264–Si269": 1.78}, "broken_bonds_angstrom": {"O158–Zr230": 3.63, "O173–Zr208": 2.9, "O200–Hf255": 3.15, "O252–Si269": 4.15}}, {"eV_higher": 0.41, "net_spin_moment_mu_B": 1, "new_bonds_angstrom": {"O158–Hf253": 2.72, "O163–Zr230": 2.6, "O163–H290": 0.98, "Hf182–O252": 2.28, "O183–H291": 0.98, "Zr260–Si269": 2.84, "O264–Si269": 1.8}, "broken_bonds_angstrom": {"O158–Zr230": 3.74, "O173–Zr208": 2.97, "O200–Hf255": 3.2, "O252–Si269": 4.11}}, {"eV_higher": 0.7, "net_spin_moment_mu_B": 1, "new_bonds_angstrom": {"O158–H290": 1.04, "O190–Zr230": 2.47, "Zr230–H291": 2.13, "Si269–H291": 1.54}, "broken_bonds_angstrom": {"O158–Zr230": 3.19}}, {"net_spin_moment_mu_B": 1, "new_bonds_angstrom": {"O163–Zr230": 2.37, "Hf182–O252": 2.29, "O190–H290": 0.97, "O221–H291": 0.97, "Zr260–Si269": 2.8, "O264–Si269": 1.82}, "broken_bonds_angstrom": {"O158–Zr230": 3.62, "O200–Hf255": 3.08, "O252–Si269": 4.07}}, {"eV_higher": 1.65, "net_spin_moment_mu_B": 1, "new_bonds_angstrom": {"O139–H291": 0.99, "O158–Hf253": 2.81, "O163–Zr230": 2.36, "O165–Zr274": 2.48, "Hf182–O252": 2.37, "O183–H290": 0.98, "Zr260–Si269": 2.83, "O264–Si269": 1.85}, "broken_bonds_angstrom": {"Zr136–O165": 2.86, "O158–Zr230": 3.7, "O173–Zr208": 2.92, "O200–Hf255": 3.13, "O252–Si269": 4.02}}]}, "charge 0": {"r²SCAN": [{"net_spin_moment_mu_B": 0, "new_bonds_angstrom": {"O190–Zr230": 2.42, "Zr230–H291": 2.05, "Zr245–H291": 2.14, "Zr260–H290": 2.32, "Zr260–H291": 2.21, "Si269–H290": 1.47}}, {"eV_higher": 0.84, "net_spin_moment_mu_B": 0, "new_bonds_angstrom": {"Zr260–H291": 2.11, "Si269–H290": 1.45, "Si269–H291": 1.52}, "broken_bonds_angstrom": {"O252–Si269": 3.62}}, {"eV_higher": 1.24, "net_spin_moment_mu_B": 0, "new_bonds_angstrom": {"O158–H290": 1.35, "O163–Zr230": 2.43, "Hf182–O252": 2.31, "Zr230–H291": 2.05, "Zr245–H291": 2.09, "Zr260–Si269": 2.78, "Zr260–H291": 2.1, "O264–Si269": 1.83}, "broken_bonds_angstrom": {"O158–Zr230": 3.86, "O158–Zr260": 2.91, "O200–Hf255": 3.11, "O252–Si269": 4.14}}, {"eV_higher": 1.51, "net_spin_moment_mu_B": 0, "new_bonds_angstrom": {"O124–Hf150": 2.77, "O190–Zr230": 2.41, "Zr230–H290": 2.08, "O244–Hf253": 2.43, "Zr245–H290": 2.27, "Zr260–H290": 2.31, "O261–Hf268": 2.57, "O262–Si269": 1.76, "O264–H291": 0.97}, "broken_bonds_angstrom": {"O173–Zr208": 3.59, "Hf176–O200": 2.93, "Hf253–O259": 3.42}}, {"eV_higher": 2.75, "net_spin_moment_mu_B": 0, "new_bonds_angstrom": {"O158–H290": 1.04, "O179–H290": 1.39, "O190–Zr230": 2.43, "Zr230–H291": 2.07, "Zr260–H291": 2.47, "Si269–H291": 1.53}, "broken_bonds_angstrom": {"O158–Zr230": 3.29}}, {"eV_higher": 3.6, "net_spin_moment_mu_B": 0, "new_bonds_angstrom": {"O190–Zr230": 2.75, "Zr230–H291": 2.28, "O244–Hf253": 2.55, "O252–H290": 0.97, "Si269–H291": 1.51}, "broken_bonds_angstrom": {"O173–Zr208": 3.58, "Hf176–O200": 2.98, "Hf253–O259": 3.27}}]}}, "charges_tried_and_not_held_with_the_passivant": {"r²SCAN": {"+4": "a hole lay in the stack's own filled states, wholly or in part"}}, "run_times": ["r²SCAN relaxation in our DFT code, 37 runs (288 to 290 atoms): 153 to 2,616 s each on 16 vCPUs (AMD EPYC, AMD EPYC 9755, Intel Xeon, Intel Xeon 6975P-C).", "search of the defect's forms with the learned potential PET-MAD, 6 runs (288 to 290 atoms): 246 to 1,264 s each on 16 vCPUs (AMD EPYC, Intel Xeon).", "r²SCAN single point with a search for lower states in our DFT code, 7 runs (288 to 290 atoms): 189 to 720 s each on 32 vCPUs (AMD EPYC, Intel Xeon).", "r²SCAN rough single points on the proposed forms in our DFT code, 16 runs (288 to 290 atoms): 68 to 677 s each on 16 vCPUs (AMD EPYC, AMD EPYC 9755, Intel Xeon, Intel Xeon 6975P-C, Intel Xeon Platinum 8488C).", "relaxations with a learned potential, and not DFT, 17 runs (288 to 290 atoms): 9 to 18 s each on one shared H100.", "HSE06 relaxation in our DFT code, 4 runs (288 to 289 atoms): 420 to 1,147 s each on 32 vCPUs (AMD EPYC, Intel Xeon).", "HSE06 single point with a search for lower states in our DFT code (289 atoms): 1,316 s on 32 vCPUs (AMD EPYC).", "HSE06 relaxation in our DFT code, 12 runs (288 to 290 atoms): 25 to 123 s each on one H100.", "HSE06 single point with a search for lower states in our DFT code, 9 runs (288 to 290 atoms): 66 to 111 s each on one H100.", "HISS single point with a search for lower states in our DFT code, 6 runs (288 to 290 atoms): 89 to 116 s each on one H100.", "HISS single point with a search for lower states in our DFT code (289 atoms): 1,552 s on 32 vCPUs (AMD EPYC).", "TASK single point with a search for lower states in our DFT code, 6 runs (288 to 290 atoms): 19 to 32 s each on one H100.", "TASK single point with a search for lower states in our DFT code (289 atoms): 173 s on 32 vCPUs (AMD EPYC).", "r²SCAN relaxation in our DFT code, 47 runs (289 to 290 atoms): 14 to 53 s each on one H100.", "r²SCAN single point with a search for lower states in our DFT code, 5 runs (290 atoms): 20 to 39 s each on one H100.", "r²SCAN displacements of hydrogen in our DFT code (290 atoms): 876 s on 16 vCPUs (Intel Xeon 6975P-C)."]}